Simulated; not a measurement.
{"reaction": "Cu(hfac)(py) → Cu(hfac) + pyridine", "what": "Loss of py from (hexafluoroacetylacetonato)(pyridine)copper as a neutral molecule, in the gas", "ligands": {"hfac": "hexafluoroacetylacetonato", "py": "pyridine"}, "about": "Each species is calculated as one uncharged molecule in vacuum, in its lowest form found, whatever its form in a real solid, liquid or vapour. Molecules are chosen to fill series, and some have never been made.", "series": ["Loss of L from Cu(hfac)L as a neutral molecule, in the gas", "Loss of py from Cu(py)Z as a neutral molecule, in the gas"], "method": {"program": "The DFT code, in Gaussian basis sets, with all electrons and scalar relativity (X2C).", "structures": "Shapes, conformers and spins were searched with the learned potential OrbMol-v2. The lowest few of each spin were then relaxed in PBE0-D3(BJ), which also gave the harmonic vibrations. That used x2c-TZVPPall on C and H, and the energies' basis on other atoms.", "energies": "Single points on those structures, each with a search for lower electronic states, in x2c-TZVPPall (quadruple zeta from K on) with added diffuse functions, and with no counterpoise correction. Open shells are unrestricted, and so is a singlet where that lowers it. Each species has the spin that is lowest in ωB97M-V, which is the main method. ωB97M(2) is a double hybrid. Its second-order term can fail badly for a partly filled d shell, above all in the first row.", "CCSD(T)": "On restricted Hartree–Fock orbitals, in x2c-TZVPPall, plus MP2's change on going to x2c-QZVPPall with added diffuse functions. Hf to Hg instead have cc-pwCVTZ-PP and cc-pwCVQZ-PP, with core potentials. The valence is correlated, with any shells just under it, and the rest is frozen. It isn't extrapolated to a complete basis.", "thermal_terms": "An ideal gas at 1 bar, of rigid rotors with PBE0-D3(BJ)'s unscaled harmonic vibrations. The entropy of modes under about 100 cm⁻¹ is damped by Grimme's formula. Only one conformer counts, so entropies and free energies of floppy molecules are rough. All the methods share these terms, and the spin–orbit shift.", "charges_and_bond_orders": "Intrinsic charges and spin populations come from the DFT code's own form of intrinsic atomic orbitals, and bond orders are Wiberg–Mayer indices in similar orbitals.", "spin_orbit_coupling": "Only degenerate radicals' first-order lowering is counted, from their PBE0 orbitals, or for a free atom from the DFT code's built-in PBE atom."}, "check_against_measurements": "On 25 measured binding enthalpies of neutral ligands (mostly CO on transition metals, and amines and ethers on group 13), ωB97M-V is off by a mean of 13 kJ/mol (12%), and misses the marks that were set beforehand. Its changes between like molecules are 52% off, and 23 of the 27 clear ones have the right sign. The other methods' mean errors are PBE0-D3(BJ) 14% (a miss), r²SCAN-D4 17% (a miss), ωB97M(2) 27% (a miss), CCSD(T) 9.9% on 18. CCSD(T)'s leaves out 2 cases with a free Cu atom or opposed spins, withheld by a rule made after this check showed that such values can be far off.", "check_of_the_search": "Of 139 random reactions that were searched again, with 2.5 times the effort and other random starts, 0 of 263 species and 2 of 32 saddles came out over 4 kJ/mol lower. The largest fall in a barrier was 41 kJ/mol (13%). The reaction enthalpies moved by a mean of 0.1 kJ/mol (0.04%). That leaves out 1 whose repeat hadn't ended.", "products_less_reactants": {"enthalpy_at_298_K_kJ_per_mol": {"ωB97M-V": 148.2, "PBE0-D3(BJ)": 153.8, "r²SCAN-D4": 172.1, "ωB97M(2)": 166.9, "CCSD(T)": 161.6}, "agreement": "The 5 values agree on its sign. They span 24 kJ/mol, or 16% of ωB97M-V's.", "its_parts_kJ_per_mol": {"ωB97M-V electronic energy": 155.5, "spin–orbit shift": 0.0, "PBE0-D3(BJ) zero-point energy": -5.0, "heating to 298 K": -2.2}, "PBE0-D3(BJ)_entropy_at_298_K_J_per_mol_K": 161, "ωB97M-V_Gibbs_energy_at_1_bar_kJ_per_mol": {"298 K": 100, "500 K": 64, "700 K": 29}, "D3(BJ)_dispersion's_part_of_PBE0's_value_kJ_per_mol": 11.1}, "the_broken_bond_in_PBE0-D3(BJ)": {"ligand": "py", "distances_Å": {"Cu–N": 1.888}, "bond_order": 0.36, "relaxed_force_constant_N_per_m": 175, "ligand's_intrinsic_charge_e": 0.14, "ligand's_Bader_charge_e": 0.13, "electronic_energy_to_part_the_unrelaxed_fragments_kJ_per_mol": 190, "their_relaxation_afterwards_kJ_per_mol": {"the rest": -27, "the ligand": -2}}, "ceilings_on_the_rate": {"method": "A rough ceiling, as no path was searched: the equilibrium constant, times the rate at which the two products would rejoin if every collision of hard spheres 5 Å across did so, and at most kT/h. A barrier to rejoining, a change of spin or the need to line up makes the real rate lower, perhaps by powers of ten. It's the forward rate alone, in the high-pressure limit, so a small molecule at a reactor's pressure can be far slower, and a surface far faster. The rates aren't checked against measurements, and an error of 10 kJ/mol changes one 8-fold at 300 °C. The methods share their entropies, whose error can be tenfold too, and isn't in the spread.", "200 °C": {"log10_of_the_rate_per_s": {"ωB97M-V": 2.1, "PBE0-D3(BJ)": 1.4, "r²SCAN-D4": -0.6, "ωB97M(2)": 0.0, "CCSD(T)": 0.6}, "spread_across_methods_in_powers_of_ten": 2.6, "in_ωB97M-V": {"set_by": "the products' parting", "ΔH_kJ_per_mol": 145, "log10_of_the_prefactor_of_exp(−ΔH/RT)_per_s": 18.1}}, "300 °C": {"log10_of_the_rate_per_s": {"ωB97M-V": 5.0, "PBE0-D3(BJ)": 4.5, "r²SCAN-D4": 2.8, "ωB97M(2)": 3.3, "CCSD(T)": 3.7}, "spread_across_methods_in_powers_of_ten": 2.2, "in_ωB97M-V": {"set_by": "the products' parting", "ΔH_kJ_per_mol": 144, "log10_of_the_prefactor_of_exp(−ΔH/RT)_per_s": 18.1}}, "400 °C": {"log10_of_the_rate_per_s": {"ωB97M-V": 7.0, "PBE0-D3(BJ)": 6.6, "r²SCAN-D4": 5.1, "ωB97M(2)": 5.6, "CCSD(T)": 6.0}, "spread_across_methods_in_powers_of_ten": 1.9, "in_ωB97M-V": {"set_by": "the products' parting", "ΔH_kJ_per_mol": 142, "log10_of_the_prefactor_of_exp(−ΔH/RT)_per_s": 18.1}}}, "species": [{"species": "Cu(hfac)(py)", "name": "(hexafluoroacetylacetonato)(pyridine)copper", "formula": "C10H6CuF6NO2", "spin": "singlet", "starts_relaxed": {"by the learned potential": 48, "by DFT, until clearly higher": 3}, "in_PBE0-D3(BJ)": {"bonds_to_the_centre": [{"ligand": "hfac", "count": 1, "binds": "by 2 of its 2 possible donor atoms", "distances_Å": {"Cu–O": [1.87, 2.192]}, "sum_of_those_bonds'_orders": 0.39, "ligand's_intrinsic_charge_e": -0.81}, {"ligand": "py", "count": 1, "distances_Å": {"Cu–N": 1.888}, "bond_order": 0.36, "relaxed_force_constant_N_per_m": 175, "ligand's_intrinsic_charge_e": 0.14}], "angles_degrees": {"N–Cu–O": [102, 166], "O–Cu–O": [92]}, "centre's_charge_e": {"intrinsic": 0.67, "Bader": 0.69}, "dipole_moment_D": 8.64, "highest_filled_level_eV": -6.0, "orbital_gap_eV": 3.85, "zero_point_energy_kJ_per_mol": 415.7, "entropy_at_298_K_J_per_mol_K": 595, "strongest_harmonic_infrared_bands_[cm⁻¹,km/mol]": [[1183, 536], [1230, 482], [1282, 398], [1590, 353], [1715, 433]], "atoms_Å": "Cu 0.000 0.000 0.000; F 4.105 1.835 0.534; C 3.955 1.130 -0.591; F 5.112 0.510 -0.835; F 3.743 1.994 -1.587; C 2.765 0.166 -0.460; O 1.688 0.771 -0.230; C 3.008 -1.192 -0.604; C 2.007 -2.172 -0.507; C 2.432 -3.644 -0.690; F 3.737 -3.801 -0.925; F 1.770 -4.188 -1.716; F 2.132 -4.348 0.405; O 0.798 -2.021 -0.289; H 4.018 -1.509 -0.801; C -2.742 0.616 0.516; C -4.079 0.339 0.725; C -4.501 -0.980 0.698; C -3.565 -1.973 0.463; C -2.245 -1.618 0.262; N -1.835 -0.342 0.288; H -2.371 1.632 0.528; H -4.771 1.150 0.904; H -5.543 -1.229 0.858; H -3.845 -3.017 0.432; H -1.475 -2.355 0.074"}}, {"species": "Cu(hfac)", "name": "(hexafluoroacetylacetonato)copper", "formula": "C5HCuF6O2", "spin": "singlet", "spins_tried": ["singlet", "triplet"], "starts_relaxed": {"by the learned potential": 30, "by DFT, until clearly higher": 4}, "in_PBE0-D3(BJ)": {"bonds_to_the_centre": [{"ligand": "hfac", "count": 1, "binds": "by 2 of its 2 possible donor atoms", "distances_Å": {"Cu–O": [1.897, 1.897]}, "sum_of_those_bonds'_orders": 0.55, "ligand's_intrinsic_charge_e": -0.76}], "angles_degrees": {"O–Cu–O": [110]}, "centre's_charge_e": {"intrinsic": 0.76, "Bader": 0.74}, "dipole_moment_D": 2.57, "highest_filled_level_eV": -7.0, "orbital_gap_eV": 4.3, "zero_point_energy_kJ_per_mol": 176.5, "entropy_at_298_K_J_per_mol_K": 475, "strongest_harmonic_infrared_bands_[cm⁻¹,km/mol]": [[1197, 508], [1225, 279], [1237, 415], [1288, 374], [1522, 434]], "atoms_Å": "Cu 0.000 0.000 0.000; F -2.976 2.127 3.443; C -1.777 1.558 3.316; F -1.729 0.519 4.149; F -0.861 2.445 3.707; C -1.475 1.092 1.879; O -0.338 0.563 1.779; C -2.459 1.305 0.907; C -2.400 0.966 -0.449; C -3.621 1.309 -1.325; F -4.114 0.197 -1.870; F -3.256 2.127 -2.312; F -4.604 1.901 -0.646; O -1.486 0.406 -1.107; H -3.364 1.785 1.241"}}, {"species": "pyridine", "name": "pyridine", "formula": "C5H5N", "smiles": "c1ccncc1", "spin": "singlet"}], "run_times": ["search over shapes, conformers and spins, with the learned potential OrbMol-v2, 3 runs (11 to 26 atoms): 12 to 234 s each on 4 vCPUs (AMD EPYC).", "PBE0-D3(BJ) relaxations and vibrations, in the DFT code (26 atoms): 896 s on 16 vCPUs (AMD EPYC).", "single points in four functionals, with PBE0's charges and bond orders, in the DFT code (26 atoms): 222 s on 16 vCPUs (AMD EPYC).", "PBE0-D3(BJ) relaxations and vibrations, in the DFT code (15 atoms): 491 s on 8 vCPUs (AMD EPYC).", "single points in four functionals, with PBE0's charges and bond orders, in the DFT code (15 atoms): 517 s on 8 vCPUs (AMD EPYC).", "PBE0-D3(BJ) relaxations and vibrations, in the DFT code (11 atoms): 23 s on 4 vCPUs (AMD EPYC).", "single points in four functionals, with PBE0's charges and bond orders, in the DFT code (11 atoms): 44 s on 4 vCPUs (AMD EPYC).", "CCSD(T) in a triple-zeta basis, and MP2 in a quadruple-zeta one, in the DFT code (26 atoms): 103 s on one H200.", "CCSD(T) in a triple-zeta basis, and MP2 in a quadruple-zeta one, in the DFT code (15 atoms): 38 s on one H100.", "CCSD(T) in a triple-zeta basis, and MP2 in a quadruple-zeta one, in the DFT code (11 atoms): 17 s on 16 vCPUs (AMD EPYC).", "PBE0-D3(BJ) single points of the two unrelaxed fragments, in the DFT code (15 atoms): 66 s on 8 vCPUs (AMD EPYC)."]}